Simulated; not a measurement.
{"formula": "Fe2CrSe4", "space_group": "Cm", "property": "electric field gradients and quadrupole couplings", "method": {"name": "r²SCAN", "program": "dft", "known_error": "In our tests on 74 crystals, none a known magnet or with a U, 83 quadrupole couplings lay typically 10% from the measured ones, but small ones can be far off, and in four salts with nearly degenerate d orbitals Fe's Mössbauer splittings were mostly 1.6 to 3 times too large."}, "notes": ["The gradients are for atoms at rest. Vzz is the tensor's principal value of largest size. A coupling is the size of eQVzz/h, for the isotope's tabulated quadrupole moment Q (Stone, IAEA, INDC(NDS)-0833, 2021). A site's number counts its element's sites in the structure's order.", "The gradients are those of the magnetic state, whose order, uneven filling of the orbitals or slight distortion can give a site a gradient or an asymmetry that the structure's symmetry forbids. Where it makes a site's atoms differ, the largest is given. An NQR line leaves out the hyperfine field of that order, which would split it.", "The remaining notes are on the crystal's structure and ground state.", "r²SCAN's large moments can open a gap in a chalcogenide or pnictide of Fe, Co or Ni that is really a metal, as FeSe is, though a real gap may also be over twice as wide.", "r²SCAN can choose the wrong magnetic order, or give one to a crystal that really has none."], "caution": "Some of these results are doubtful; see the notes after them.", "structure": {"cell": {"a": 13.187, "b": 3.662, "c": 6.468, "beta": 119.66}, "sites": [["Fe", "2a", 0, 0, 0], ["Fe", "2a", 0.2338, 0, 0.2883], ["Cr", "2a", 0.5001, 0, 0.5685], ["Se", "2a", 0.1309, 0, 0.831], ["Se", "2a", 0.3668, 0, 0.7393], ["Se", "2a", 0.6061, 0, 0.3257], ["Se", "2a", 0.8739, 0, 0.2659]], "relaxed_in": "r²SCAN", "starting_structure": "a calculated one from the Materials Project"}, "values": {"sites": {"Fe1": {"Vzz_1e21_V_per_m2": -6.17, "asymmetry": 0.25}, "Fe2": {"Vzz_1e21_V_per_m2": -8.3, "asymmetry": 0.73}, "Cr": {"Vzz_1e21_V_per_m2": 0.94, "asymmetry": 0.98, "isotope": "53Cr", "quadrupole_coupling_size_MHz": 3.42, "highest_NQR_line_MHz": 1.96}, "Se1": {"Vzz_1e21_V_per_m2": 4.81, "asymmetry": 0.85}, "Se2": {"Vzz_1e21_V_per_m2": 6.79, "asymmetry": 0.12}, "Se3": {"Vzz_1e21_V_per_m2": -4.58, "asymmetry": 0.12}, "Se4": {"Vzz_1e21_V_per_m2": 8.05, "asymmetry": 0.9}}}, "ground_state": {"method": "r²SCAN", "program": "dft", "energy_above_hull_meV_per_atom": 71, "magnetic_order": "antiferromagnetic"}, "notes_on_the_results": {"notes": ["By Löwdin's projections, Cr's d orbitals hold 4.80 electrons, and dxy + dx²−y² − (dxz + dyz)/2 − dz² is +0.04, with z along the axis of Vzz. These counts move charge from anions to cations, so they compare only between sites with like neighbours, and to about 0.03 electron. A positive imbalance makes Vzz more positive, but uneven p orbitals, which aren't counted, often outweigh it.", "Where the asymmetry is near 1, Vzz's sign and axis say little.", "The remaining notes are on the crystal's structure and ground state.", "Only estimates put some other structures of this formula higher, so one may still be lower. They rest partly on a stored DFT result in the DFT code's r²SCAN, and partly on a structure that a learned potential relaxed, and DFT didn't."]}, "run_times": {"this_property": ["r²SCAN single point with electric field gradients (14 atoms, 384 k-points, spin-polarised): 96 s on 16 vCPUs (AMD EPYC).", "r²SCAN single point (14 atoms, 384 k-points, spin-polarised): 3.2 min on 16 vCPUs (Intel Xeon).", "Together these used 76 vCPU-minutes."]}}